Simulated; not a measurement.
{"formula": "Ga2CrCl8", "space_group": "C2/m", "property": "relaxed structure and formation energy", "method": {"name": "r²SCAN+U+rVV10 (U = 1 eV on Cr)", "program": "dft", "known_error": "On oxides and halides with a U in our tests, it missed measured formation enthalpies by 0.03 eV per atom and volumes by 2% on average. Its competing phases and elements may have used any of our builds. Put on one zero, their energies agreed within 0.13 meV per atom in nine of ten, but about one magnetic run in fifty ended in another state."}, "notes": ["A learned potential took the relaxation's first steps, and DFT finished it. No distortion of lower symmetry was looked for, except any that an order of spins or orbitals brings, so the crystal may be unstable against one.", "The hull is built from a list of measured and predicted phases of these elements, in the same method. Most of those were relaxed by a learned potential and then loosely by DFT, which in a few left the potential's cell as it was.", "The energies of the metals with a U, and of O₂, F₂ and Cl₂, each have a shift that is fitted to measured formation enthalpies.", "A label such as Cl1 counts that element's sites, in the structure's order.", "The formation energy is relative to α-Ga, Cr's fitted energy and Cl₂'s fitted energy.", "Our list of phases has no other structure of this formula, so none was compared.", "Its gap is called direct or indirect in the zone of the magnetic cell, which is twice as large as the crystal's primitive cell and folds its bands.", "In our tests on five chlorides and bromides, the gap in r²SCAN with a U was up to 1.5 eV too narrow.", "r²SCAN+U+rVV10 can choose the wrong magnetic order, or give one to a crystal that really has none."], "caution": "Some of these results are doubtful; see the notes after them.", "structure": {"cell": {"a": 12.73, "b": 7.494, "c": 6.018, "beta": 90.07}, "sites": [["Ga", "4i", 0.1833, 0, 0.6269], ["Cr", "2a", 0, 0, 0], ["Cl", "4i", 0.1786, 0, 0.2673], ["Cl", "4i", 0.3409, 0, 0.7444], ["Cl", "8j", 0.0848, 0.2204, 0.7685]], "relaxed_in": "r²SCAN+U+rVV10 (U = 1 eV on Cr)", "before_relaxation": {"source": "a calculated one from the Alexandria database", "space_group": "C2/m", "cell": {"a": 11.883, "b": 9.691, "c": 6.327, "beta": 91.26}, "sites": [["Ga", "4i", 0.2087, 0, 0.6647], ["Cr", "2a", 0, 0, 0], ["Cl", "4i", 0.1882, 0, 0.3221], ["Cl", "4i", 0.3791, 0, 0.7791], ["Cl", "8j", 0.103, 0.1703, 0.8111]]}}, "values": {"formation_energy_eV_per_atom": -1.312, "energy_above_hull_meV_per_atom": 0, "band_gap_eV": 1.77, "gap_is_direct": false, "least_direct_gap_eV": 1.81, "density_g_per_cm3": 2.75, "volume_Å3_per_atom": 26.1, "magnetic_order": "antiferromagnetic", "kind_of_order_is_decided_in_this_method": true, "net_moment_μB_per_formula_unit": 0.0, "dimensions_of_bonding": 1, "is_polar": false, "nearest_neighbours_Å": {"Ga–Cl": 2.13, "Cr–Cl": 2.42}, "neighbours": {"Ga": "4 Cl (1 at 2.13, 1 at 2.16 and 2 at 2.24 Å) [GaCl₄ tetrahedron, angles 95 to 114°]", "Cr": "6 Cl (4 at 2.42 and 2 at 2.78 Å) [CrCl₆ octahedron, uneven bonds, angles 86 to 94°]", "Cl1": "1 Ga at 2.16 Å and 1 Cr at 2.78 Å (Ga–Cl–Cr 127°)", "Cl2": "1 Ga at 2.13 Å", "Cl3": "1 Ga at 2.24 Å and 1 Cr at 2.42 Å (Ga–Cl–Cr 88°)"}, "shortest_distances_of_other_pairs_Å": {"Ga–Cr": 3.24}, "lowest_mixture_of_other_formulas": [{"formula": "CrCl3", "space_group": "R-3", "share_of_atoms": 0.364, "formation_energy_eV_per_atom": -1.428, "structure_is_from": "the Materials Project"}, {"formula": "GaCl3", "space_group": "P2_1/c", "share_of_atoms": 0.364, "formation_energy_eV_per_atom": -1.282, "structure_is_by_analogy": true}, {"formula": "GaCl2", "space_group": "C2/m", "share_of_atoms": 0.273, "formation_energy_eV_per_atom": -1.184, "structure_is_by_analogy": true}], "energy_above_that_mixture_meV_per_atom": -3}, "notes_on_the_results": {"notes": ["The lowest orders that were compared lie within 1 meV per magnetic atom of each other, so in this method the crystal would order only below about 10 K, if at all, unless other pairs of spins couple more strongly.", "The crystal's relaxation moved far from the starting structure.", "Through its 4 Cl, Ga shares an edge with 1 Cr, and a corner with 1 Cr. Through its 6 Cl, Cr shares edges with 2 Ga, and corners with 2 Ga.", "The strongest bonds, judged by their lengths, form chains, and the shortest contact between those is Cl–Cl at 3.67 Å.", "The GaCl₃ in the mixture lies 5 meV per atom below a measured form, which is in space group C2/m (COD 8103997).", "The GaCl₂ in the mixture lies 30 meV per atom below a measured form, which is in space group Pnna (COD 2107309).", "Occupations of the d shells' natural orbitals, out of 1 for each spin, with U = 1 eV on Cr: Cr, majority 0.99 × 3, 0.97, 0.27 and minority 0.17, 0.08, 0.04 × 3.", "The electrons with a U may settle in several states, and this is the lowest that a search found in this cell."]}, "run_times": {"relaxation_and_ground_state": ["The learned potential PET-OMat, first guess at the structure, which DFT may not use (11 atoms): 10 s on 4 vCPUs (AMD EPYC).", "r²SCAN+U+rVV10 single point, 8 runs (spin-polarised): from 15 s (11 atoms, 24 k-points, light settings) to 24 s (22 atoms, 12 k-points, light settings) on 4 vCPUs (Intel Xeon), summing to 2.4 min.", "r²SCAN+U+rVV10 single point, 12 runs (spin-polarised, light settings): from 6 s (11 atoms, 60 k-points) to 22 s (22 atoms, 32 k-points) on 16 vCPUs (Intel Xeon), summing to 2.4 min.", "r²SCAN+U+rVV10 search for the lowest filling of the orbitals, 2 runs (spin-polarised, light settings): 24 s (11 atoms, 8 k-points) and 35 s (22 atoms, 4 k-points) on 4 vCPUs (Intel Xeon).", "r²SCAN+U+rVV10 relaxation, 5 runs (spin-polarised): from 11 s (11 atoms, 30 k-points, 2 steps) to 42 s (11 atoms, 126 k-points, 2 steps) on 16 vCPUs (Intel Xeon), summing to 2.0 min.", "r²SCAN+U+rVV10 single point with band energies, 2 runs (22 atoms, 75 k-points, spin-polarised): 33 s (bands at 46 k-points) and 51 s (bands at 41 k-points) on 16 vCPUs (Intel Xeon).", "Together these used 1.8 vCPU-hours."]}}